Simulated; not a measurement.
{"material": "amorphous In₆₈Ga₂₁Zn₁₁ oxide", "family": "amorphous oxide semiconductors", "design": {"base": "In", "second": "Ga", "second_percent": 21, "third": "Zn", "third_percent": 11, "fourth": null, "fourth_percent": 0}, "nominal_atomic_percent": {"Ga": 8.59, "In": 27.81, "O": 59.1, "Zn": 4.5}, "method": "One cell of this glass, which learned potentials quenched from the melt and DFT then relaxed. One cell's values scatter about the glass's. Springs kept the hot anions from pairing. So fast a quench leaves more disorder than a real glass has, and the composition may really crystallise or unmix. VASP then calculated the cells in r²SCAN+rVV10 at one k-point, without spin. A cell counts as relaxed if no force is over 0.15 eV/Å. A learned potential proposes how the ions follow a strain or a field, and directions in which it slides are pinned. That can leave one cell's modulus a fifth too high. The moduli are Voigt's averages, an upper bound. Neighbours are counted within 1.32 times the cation's usual distance to its three nearest anions, and their means are over the cations. The mean bond length averages each kind of bond's median. The formation energy is from the elements' crystals and molecules, whose runs had their own cutoff and k-meshes, with no correction. The electrons' responses are plain r²SCAN's. The spectrum is of independent electrons on a finer mesh, with the empty bands raised by HSE06's shift. Tauc's line is fitted where α is 30,000 to 200,000 per cm, and no gap is given where it ends well below the cells' lowest transitions. The index is at 633 nm, from ε∞ in a finite field, with that spectrum's dispersion.", "check_against_measurements": {"summary": "Against measurements on dense films and bulk glasses of oxides and oxynitrides, this method's mean error, and its root-mean-square error in a change, were: density 1% low and 5% (45 cases); Young's modulus 18% low and 21% (29 cases); index 1% high and 3% (34 cases); dielectric constant κ 3% low and 37% (76 cases); Tauc gap 13% low and 23% (31 cases, and 1 with no value). Over amorphous materials of all sorts, they were 1% high and 2% for 50 bond lengths, and 1% high and 13% for 53 coordination numbers. No formation energy or thermal conductivity was compared.", "properties": {"density": {"bar": "met", "least_change_taken_as_resolved": "12%"}, "Young's modulus": {"bar": "missed, with an error in a change of 21% (23% among films), against a bar of 11% and 64% for predicting no change", "least_change_taken_as_resolved": "26%"}, "refractive index": {"bar": "missed, with an error in a change of 4.1% among films, against a bar of 3.5% and 19% for predicting no change", "least_change_taken_as_resolved": "7%"}, "dielectric constant κ": {"bar": "missed, with an error in a change of 37% (45% among films), against a bar of 15% and 90% for predicting no change", "least_change_taken_as_resolved": "57%"}, "mean bond length": {"bar": "missed, with an error in a change of 2.7% among films, against a bar of 2% and 22% for predicting no change", "least_change_taken_as_resolved": "4%"}, "mean coordination number": {"bar": "missed, with an error in a change of 13% (15% among films), against a bar of 10% and 69% for predicting no change", "least_change_taken_as_resolved": "17%"}}}, "atoms_in_the_cell": {"Ga": 8, "In": 28, "O": 59, "Zn": 5}, "density_g_per_cm3": 6.6, "youngs_modulus_gpa": 127.171, "mean_coordination": 5.463, "mean_bond_length_angstrom": 2.11, "formation_energy_ev_per_atom": -1.817, "bulk_modulus_gpa": 125.552, "shear_modulus_gpa": 47.766, "failures": [], "structure_from_the_learned_potential": {"cubic_cell_side_angstrom": 10.845, "positions_angstrom": {"Ga": [[0.307, 1.825, 10.283], [1.376, 6.355, 9.658], [6.684, 6.946, 10.364], [3.721, 7.329, 4.761], [6.927, 9.623, 0.739], [8.947, 6.0, 7.328], [1.004, 9.932, 4.803], [9.779, 10.568, 1.569]], "In": [[2.284, 3.914, 0.654], [3.307, 2.754, 8.46], [1.259, 9.986, 9.605], [9.192, 1.699, 4.785], [8.962, 8.076, 3.73], [0.711, 1.153, 7.051], [9.177, 9.733, 6.706], [0.781, 7.339, 1.73], [7.804, 1.934, 2.207], [9.451, 7.8, 9.796], [9.721, 4.552, 10.669], [3.708, 6.382, 7.965], [4.527, 6.568, 1.852], [0.481, 4.308, 7.743], [7.134, 4.779, 4.653], [6.044, 9.627, 3.81], [2.576, 3.764, 4.976], [4.155, 0.988, 0.89], [10.224, 4.776, 3.93], [6.29, 4.6, 7.761], [3.709, 9.901, 6.816], [6.168, 0.462, 8.72], [5.775, 1.581, 5.686], [0.966, 6.957, 5.671], [6.545, 7.953, 7.006], [4.18, 8.884, 9.975], [6.071, 3.459, 10.838], [8.464, 2.504, 7.939]], "O": [[8.613, 3.447, 3.802], [2.737, 7.732, 2.092], [10.469, 8.569, 5.281], [10.199, 8.873, 2.164], [10.375, 0.19, 5.442], [1.632, 6.341, 7.621], [0.035, 0.167, 0.162], [0.69, 5.632, 0.546], [5.966, 6.6, 8.664], [2.878, 10.183, 0.213], [1.91, 4.343, 9.406], [7.426, 8.985, 2.455], [2.338, 8.542, 5.162], [10.269, 5.431, 6.118], [5.074, 7.655, 3.635], [7.603, 8.914, 5.357], [2.745, 9.155, 8.429], [4.903, 10.551, 5.262], [4.512, 7.599, 6.444], [3.39, 4.851, 2.086], [10.355, 5.87, 8.98], [10.101, 2.936, 9.245], [2.783, 2.158, 1.988], [6.654, 2.56, 9.062], [7.778, 0.549, 7.327], [5.92, 4.875, 3.061], [4.476, 10.577, 2.619], [8.456, 6.067, 3.425], [7.639, 8.69, 10.13], [7.239, 1.017, 4.154], [8.11, 0.247, 0.914], [0.808, 3.269, 4.003], [8.244, 4.634, 8.387], [0.365, 2.982, 0.855], [8.737, 7.818, 7.756], [2.74, 5.794, 5.076], [5.603, 10.675, 10.632], [6.914, 3.25, 6.186], [10.616, 10.353, 8.111], [3.201, 6.873, 9.94], [8.44, 6.325, 0.171], [4.296, 4.425, 7.536], [0.563, 8.073, 10.332], [8.102, 3.642, 0.899], [5.481, 9.402, 8.148], [4.054, 2.781, 10.426], [4.563, 1.239, 7.528], [9.85, 1.171, 2.748], [7.281, 6.027, 6.295], [2.175, 0.229, 5.871], [5.895, 5.48, 0.443], [1.892, 3.042, 6.833], [0.29, 6.56, 3.607], [4.159, 2.496, 4.516], [5.773, 2.267, 1.686], [1.648, 1.35, 9.05], [5.504, 8.069, 0.569], [1.621, 10.727, 3.238], [10.022, 2.611, 6.576]], "Zn": [[0.916, 1.835, 2.583], [7.498, 5.38, 1.817], [4.567, 3.433, 2.768], [3.363, 0.689, 4.033], [2.816, 9.6, 2.126]]}}, "structure_relaxed_by_dft": {"cubic_cell_side_angstrom": 10.827, "positions_angstrom": {"Ga": [[0.309, 1.821, 10.276], [1.378, 6.337, 9.64], [6.68, 6.947, 10.339], [3.723, 7.332, 4.717], [6.904, 9.619, 0.732], [8.942, 5.991, 7.321], [0.989, 9.911, 4.786], [9.748, 10.54, 1.569]], "In": [[2.276, 3.909, 0.66], [3.303, 2.755, 8.439], [1.264, 9.965, 9.588], [9.156, 1.692, 4.793], [8.937, 8.067, 3.722], [0.713, 1.152, 7.04], [9.161, 9.708, 6.695], [0.798, 7.326, 1.729], [7.79, 1.94, 2.2], [9.447, 7.809, 9.78], [9.699, 4.55, 10.646], [3.696, 6.389, 7.932], [4.539, 6.547, 1.855], [0.476, 4.293, 7.718], [7.123, 4.774, 4.645], [6.053, 9.646, 3.805], [2.57, 3.757, 4.953], [4.138, 0.991, 0.887], [10.204, 4.755, 3.895], [6.277, 4.595, 7.748], [3.696, 9.866, 6.796], [6.16, 0.452, 8.706], [5.76, 1.576, 5.689], [0.967, 6.933, 5.646], [6.535, 7.944, 6.985], [4.175, 8.857, 9.958], [6.055, 3.459, 10.823], [8.444, 2.497, 7.939]], "O": [[8.585, 3.434, 3.796], [2.751, 7.699, 2.151], [10.439, 8.538, 5.27], [10.188, 8.846, 2.165], [10.347, 0.188, 5.439], [1.623, 6.332, 7.601], [0.018, 0.153, 0.154], [0.686, 5.613, 0.555], [5.95, 6.592, 8.643], [2.87, 10.152, 0.219], [1.896, 4.324, 9.388], [7.438, 8.997, 2.445], [2.329, 8.528, 5.139], [10.249, 5.408, 6.09], [5.109, 7.659, 3.615], [7.591, 8.906, 5.343], [2.734, 9.107, 8.407], [4.884, 10.536, 5.254], [4.507, 7.605, 6.414], [3.376, 4.847, 2.091], [10.332, 5.867, 8.958], [10.078, 2.929, 9.235], [2.781, 2.158, 1.996], [6.634, 2.551, 9.051], [7.767, 0.546, 7.307], [5.897, 4.877, 3.062], [4.477, 10.566, 2.61], [8.439, 6.061, 3.42], [7.634, 8.699, 10.097], [7.208, 1.002, 4.147], [8.088, 0.273, 0.888], [0.802, 3.251, 3.997], [8.227, 4.628, 8.396], [0.356, 2.974, 0.876], [8.721, 7.814, 7.744], [2.756, 5.784, 5.073], [5.574, 10.664, 10.61], [6.913, 3.24, 6.183], [10.606, 10.315, 8.093], [3.211, 6.84, 9.934], [8.44, 6.334, 0.172], [4.284, 4.424, 7.515], [0.579, 8.058, 10.327], [8.089, 3.649, 0.897], [5.47, 9.383, 8.136], [4.04, 2.785, 10.408], [4.55, 1.236, 7.521], [9.813, 1.156, 2.762], [7.269, 6.016, 6.287], [2.168, 0.227, 5.858], [5.886, 5.476, 0.438], [1.893, 3.033, 6.812], [0.306, 6.53, 3.595], [4.16, 2.493, 4.521], [5.764, 2.261, 1.682], [1.656, 1.342, 9.042], [5.503, 8.062, 0.576], [1.603, 10.704, 3.215], [10.001, 2.614, 6.571]], "Zn": [[0.906, 1.816, 2.581], [7.486, 5.383, 1.812], [4.558, 3.42, 2.768], [3.348, 0.687, 4.033], [2.825, 9.571, 2.134]]}}, "run_times": ["melt and quench on the learned potential PET-MAD-S 1.6 (with VASP's single points, to correct its pressure), 6 runs (98 to 103 atoms): 2,144 to 5,633 s each on 16 vCPUs (AMD EPYC, Intel Xeon).", "r²SCAN+rVV10 relaxation in VASP, 6 runs (98 to 103 atoms): 1,057 to 5,980 s each on 16 vCPUs (AMD EPYC, Intel Xeon).", "r²SCAN response to a field in VASP, 4 runs (98 to 100 atoms): 1,446 to 5,456 s each on 16 vCPUs (AMD EPYC, Intel Xeon).", "r²SCAN+rVV10 force constants in VASP, 4 runs (98 to 100 atoms): 1,919 to 2,514 s each on 16 vCPUs (AMD EPYC, Intel Xeon).", "r²SCAN+rVV10 elastic constants in VASP, 6 runs (98 to 103 atoms): 2,454 to 3,602 s each on 16 vCPUs (AMD EPYC, Intel Xeon).", "HSE06 levels in VASP, 4 runs (98 to 100 atoms): 236 to 434 s each on 16 vCPUs (AMD EPYC, Intel Xeon).", "r²SCAN optical spectrum in VASP, 4 runs (98 to 100 atoms): 1,414 to 2,553 s each on 16 vCPUs (AMD EPYC, Intel Xeon)."]}